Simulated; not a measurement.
{"formula": "Na4CdUO6", "space_group": "C2/m", "property": "orbital make-up of the electronic states", "method": {"name": "r²SCAN, with Löwdin's projections of the states", "program": "our DFT code", "known_error": "In our tests on 61 crystals, our DFT code and VASP agreed within 0.05 eV on a centre and 1 point on a share nine times in ten, but another choice of orbitals often changes a share by 10 to 60% of itself, and typically moves a centre by 0.1 eV, or by 0.3 for an early metal's d and 0.7 for a metal's p."}, "notes": ["Our DFT code projects the states on free atoms' orbitals, made orthogonal by Löwdin's method, and our own script averages over energy, so counts and shares are approximate.", "A shell's centre is the mean energy of the middle 80% of its filled states, over all its element's atoms, and its marks are the means around their 10% and 90% points. Its count includes its share of the bonds, so a formally empty shell has one too.", "What a shell has below the lowest energy that is counted, as in the 2s bands of N, O and F, is left out, so its count can be short.", "In our tests against measurement (in arXiv:1505.05245 and arXiv:2007.11150), r²SCAN put the d states of Zn and Cd 1.6 to 3.2 eV too high.", "Energies are from the valence-band top, and states are counted down to −12 eV, or −17 for Cd 4d. A shell may have gaps between its marks, so its centre is a mean and needn't be a level. Weight in a distant band can pull a mark far out, and the centre too.", "In reality the 5f states of U are much changed by spin–orbit coupling and by correlation, which are left out, so their figures are only a rough guide.", "The shares of the highest filled and the lowest empty state are means over any states that are degenerate with them. Those within 0.3 eV can differ, since a flatter band nearby can outweigh that state.", "The rest of the states lies in shells that aren't named, such as most elements' outer s, or in no orbital, as between the atoms. Most metals' empty p shells aren't projected on, so their neighbours' counts and shares take in part of that weight.", "The d shell of U is wide enough to take in part of the neighbours' states, so its weight in the filled states can be too high.", "The remaining notes are on the crystal's structure and ground state.", "Where empty 5f levels set the gap, that in r²SCAN can be far narrower than a hybrid functional's, and we haven't tested it against measurement.", "With spin–orbit coupling a gap in r²SCAN is usually too narrow, so it needn't be nearer the real one than the gap without."], "structure": {"cell": {"a": 5.683, "b": 10.219, "c": 5.651, "beta": 109.85}, "sites": [["Na", "4g", 0, 0.3211, 0], ["Na", "4h", 0, 0.1707, 0.5], ["Cd", "2a", 0, 0, 0], ["U", "2d", 0, 0.5, 0.5], ["O", "4i", 0.2804, 0, 0.7196], ["O", "8j", 0.2337, 0.3532, 0.7358]], "relaxed_in": "r²SCAN", "starting_structure": "a calculated one, made by putting other elements into a structure from the Materials Project or the Crystallography Open Database and relaxing it with the learned potential PET-OMat"}, "values": {"filled_shells": {"Cd 4d": {"electrons_per_atom": 9.9, "centre_eV": -6.75, "lower_mark_eV": -6.8, "upper_mark_eV": -6.0}, "U 6d": {"electrons_per_atom": 1.8, "centre_eV": -3.0, "lower_mark_eV": -3.9, "upper_mark_eV": -2.3}, "U 5f": {"electrons_per_atom": 2.5, "centre_eV": -1.63, "lower_mark_eV": -2.6, "upper_mark_eV": -0.4}, "O 2p": {"electrons_per_atom": 4.9, "centre_eV": -1.72, "lower_mark_eV": -3.3, "upper_mark_eV": -0.4}}, "shares_within_0.3_eV_of_the_valence_band_top_percent": {"O 2p": 84, "U 5f": 5, "Cd 4d": 4, "the rest": 6}, "shares_within_0.3_eV_of_the_conduction_band_bottom_percent": {"U 5f": 100}, "shares_of_the_highest_filled_state_percent": {"O 2p": 89, "Cd 4d": 8, "the rest": 2}, "shares_of_the_lowest_empty_state_percent": {"U 5f": 100}}, "ground_state": {"method": "r²SCAN", "program": "our DFT code", "energy_above_hull_meV_per_atom": 16, "magnetic_order": "none"}, "run_times": {"this_property": ["Our DFT code, r²SCAN single point with density of states (12 atoms, 180 k-points, 1,584-point k-mesh for the density of states): 31 s on 16 vCPUs (Intel Xeon)."]}}